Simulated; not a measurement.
{"formula": "CdNiF6", "space_group": "R-3", "property": "effective masses", "method": {"name": "r²SCAN+U without spin–orbit coupling or phonons, as the bare bands' conductivity masses, averaged over each edge's carriers at 300 K", "program": "The DFT code and BoltzTraP2 26.3.1"}, "notes": ["A carrier's mass is the harmonic mean over directions.", "The distance to the next band is the least at one k-point, among the states within 0.1 eV of the edge.", "Coordinates of k are in the reciprocal axes of the conventional cell.", "The remaining notes are on the crystal's structure and ground state.", "In a compound of low-spin Fe, Co or Ni without moments, the gap in r²SCAN+U can be too wide as well as too narrow."], "caution": "Some of these results are doubtful; see the notes after them.", "values": {"electron_mass_mₑ": 5.3, "electron_masses_by_direction_mₑ": {"in the ab plane": 6.8, "along c": 3.6}, "electron_density_of_states_mass_mₑ": 15, "effective_density_of_conduction_states_at_300_K_per_cm3": 1.5e+21, "conduction_bottom_at": "zone-boundary point k = (0, 0.5, 1)", "distance_to_the_next_conduction_band_eV": 0.1, "hole_mass_mₑ": 4.2, "hole_masses_by_direction_mₑ": {"in the ab plane": 4.0, "along c": 4.9}, "hole_density_of_states_mass_mₑ": 10, "effective_density_of_valence_states_at_300_K_per_cm3": 8.3e+20, "valence_top_at": "zone-boundary point k = (0, 0.5, 1)", "distance_to_the_next_valence_band_eV": 0.0}, "structure": {"cell": {"a": 4.962, "c": 13.792}, "sites": [["Cd", "3a", 0, 0, 0], ["Ni", "3b", 0, 0, 0.5], ["F", "18f", 0.0193, 0.3009, 0.4253]], "relaxed_in": "r²SCAN+U (U = 2.4 eV on Ni)", "starting_structure": "a calculated one, made by putting other elements into a structure from the Materials Project or the Crystallography Open Database and relaxing it with the learned potential PET-OMat"}, "ground_state": {"method": "r²SCAN+U", "program": "dft", "energy_above_hull_meV_per_atom": 0, "magnetic_order": "none"}, "notes_on_the_results": {"on_the_method": {"known_error": "We have no test on bands as narrow as its electrons' and holes', whose masses depend strongly on the functional and the U, and whose real carriers often hop as small polarons."}}, "run_times": {"this_property": ["r²SCAN+U single point with band energies, 3 runs (8 atoms, 432 k-points): from 13 s (bands at 1 k-point) to 21 s (bands at 114 k-points) on 4 vCPUs (Intel Xeon), summing to 49 s.", "r²SCAN+U single point with band energies, 3 runs (8 atoms, 432 k-points): from 9 s to 15 s (both of those: bands at 320 k-points) on 16 vCPUs (Intel Xeon), summing to 37 s.", "BoltzTraP2, band interpolation and Boltzmann transport (8 atoms, 7 bands, 372 irreducible k-points): 12 s on 4 vCPUs (Intel Xeon).", "Together these used 14 vCPU-minutes."]}}